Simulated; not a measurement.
{"formula": "Lu2Si2O7", "space_group": "C2/m", "property": "Seebeck coefficient against doping and temperature", "of": {"carriers": "holes"}, "method": {"name": "Boltzmann equation at a constant relaxation time, on HSE06's bands with spin–orbit coupling", "program": "The DFT code and BoltzTraP2 26.3.1", "known_error": "In our only tests with gaps over 1 eV in r²SCAN, on three oxides and TiCoSb, whose gaps reach 2.2 eV, it fell short of all 14 measured coefficients, typically by a third. Our tests had bands that were fitted to HSE06's levels at fewer k-points."}, "notes": ["Each mass is that of one parabolic band with as many holes and the same conductivity or Seebeck coefficient.", "The values without an axis are for grains of all orientations side by side. In so low a symmetry the axes are the conductivity's principal ones, which are found anew at each doping and temperature.", "While one sign of carrier conducts, the coefficient depends on how the relaxation time changes with energy, and not on its length. The second set of values has scattering in proportion to the density of states, which in doped crystals missed measurements by more, nearly always falling short, and sometimes had the wrong sign.", "Doping only moves the Fermi level in the static crystal's bands, which is crude at 10²¹ per cm³. Phonon drag and polarons are left out, and whether the crystal can be so doped or so heated isn't calculated.", "The remaining notes are on the crystal's structure and ground state.", "The gap in r²SCAN is typically 20 to 30% too narrow, by our tests."], "caution": "Some of these results are doubtful; see the notes after them.", "values": {"net_doping_per_cm3": [1e+18, 1e+19, 1e+20, 1e+21], "seebeck_coefficient_microvolt_per_K": {"300 K": [685, 487, 294, 132], "600 K": [798, 600, 403, 216], "900 K": [852, 654, 456, 262]}, "seebeck_coefficient_with_scattering_by_density_of_states_microvolt_per_K": {"300 K": [611, 413, 219, 55], "600 K": [719, 521, 324, 141], "900 K": [788, 590, 393, 203]}, "seebeck_coefficient_by_axis_microvolt_per_K": {"best conducting": {"300 K": [668, 470, 277, 126], "600 K": [786, 587, 391, 206], "900 K": [836, 637, 440, 245]}, "second": {"300 K": [705, 507, 312, 144], "600 K": [807, 609, 411, 232], "900 K": [872, 674, 476, 282]}, "third": {"300 K": [717, 518, 323, 134], "600 K": [818, 620, 422, 222], "900 K": [862, 664, 466, 272]}}, "conductivity_over_relaxation_time_1e18_per_ohm_m_s": {"300 K": [0.0087, 0.087, 0.86, 7.3], "600 K": [0.0059, 0.059, 0.58, 5.2], "900 K": [0.0044, 0.044, 0.44, 4.1]}, "conductivity_over_relaxation_time_by_axis_1e18_per_ohm_m_s": {"best conducting": {"300 K": [0.015, 0.15, 1.5, 12], "600 K": [0.0092, 0.092, 0.91, 8.1], "900 K": [0.0065, 0.065, 0.64, 6.0]}, "second": {"300 K": [0.0057, 0.057, 0.57, 5.2], "600 K": [0.0043, 0.043, 0.42, 3.8], "900 K": [0.0034, 0.034, 0.34, 3.3]}, "third": {"300 K": [0.0051, 0.051, 0.51, 5.2], "600 K": [0.0041, 0.041, 0.41, 3.8], "900 K": [0.0034, 0.034, 0.33, 3.2]}}, "fermi_level_below_the_valence_band_top_eV": {"300 K": [-0.14, -0.08, -0.02, 0.06], "600 K": [-0.35, -0.24, -0.12, 0.01], "900 K": [-0.59, -0.42, -0.24, -0.05]}, "conductivity_mass_in_electron_masses": {"300 K": [3.2, 3.2, 3.3, 3.9], "600 K": [4.8, 4.8, 4.9, 5.4], "900 K": [6.4, 6.4, 6.4, 6.8]}, "seebeck_mass_in_electron_masses": {"300 K": [4.4, 4.4, 4.5, 5.1], "600 K": [5.3, 5.3, 5.3, 5.5], "900 K": [5.4, 5.4, 5.4, 5.4]}, "highest_power_factor_over_relaxation_time_1e10_W_per_m_K2_s": {"300 K": 13, "600 K": 24, "900 K": 28}, "doping_at_that_power_factor_per_cm3": {"300 K": 1e+21, "600 K": 1e+21, "900 K": 1e+21}, "seebeck_coefficient_at_that_power_factor_microvolt_per_K": {"300 K": 134, "600 K": 216, "900 K": 262}, "gap_of_these_bands_eV": 6.53}, "structure": {"cell": {"a": 6.758, "b": 8.83, "c": 4.727, "beta": 102.08}, "sites": [["Lu", "4g", 0, 0.3075, 0], ["Si", "4i", 0.22, 0, 0.4114], ["O", "2c", 0, 0, 0.5], ["O", "4i", 0.3846, 0, 0.7154], ["O", "8j", 0.2362, 0.1516, 0.2197]], "relaxed_in": "r²SCAN", "starting_structure": "a measured one from the Crystallography Open Database"}, "ground_state": {"method": "r²SCAN", "program": "dft", "energy_above_hull_meV_per_atom": 0, "magnetic_order": "none"}, "notes_on_the_results": {"notes": ["HSE06's levels were calculated at every k-point. A rough fit to them, from r²SCAN's bands, served only to choose the first of those k-points.", "The bands have a gap of 6.53 eV, against a gap of 5.23 eV in r²SCAN with spin–orbit coupling.", "Within 0.3 eV of their top, the valence bands have maxima at Γ (one valley), at the zone-boundary point k = (0, 0, 0.5) (one valley, 0.04 eV lower), at the zone-boundary point k = (0.5, 0.5, −0.5) (2 valleys, 0.11 eV lower), at the zone-boundary point k = (0, 0, 0.5) (one valley, 0.18 eV lower) and further off at other points. Here k is in the reciprocal axes of the conventional cell. Valleys with a barrier of under 15 meV between them count as one. Where two bands cross, the interpolation can make the crossing look like a valley.", "The sums count the calculated bands' states within 1.2 eV of the band edges, with BoltzTraP2's limit on the Fermi function's argument (fd._FD_XMAX) set to 60. For the second set, our script finds the mean squared velocity at each energy in bins of 0.005 meV, on up to eight randomly shifted k-meshes.", "BoltzTraP2 interpolated the bands from 197 k-points that symmetry leaves distinct, and misses further points near the edges by about 1 meV. As a check, the sums were repeated with those further points in the interpolation, with other random shifts. That changes the given tables of Seebeck coefficients and conductivities by 1% or less, with a coefficient's size taken as at least 86 μV/K and at most 500.", "The highest power factor is sought among the dopings of 10¹⁷ to 10²¹ per cm³ that give the coefficient the carriers' own sign, and leave the Fermi level within 0.5 eV of the gap. At 600 and 900 K it is still rising at one of those limits."]}, "run_times": {"this_property": ["r²SCAN+SOC single point with band energies, 6 runs (11 atoms, 75 k-points): from 11 s (bands at 11 k-points) to 53 s (bands at 89 k-points) on 16 vCPUs, summing to 2.6 min.", "Gaussian-process model of a hybrid's correction to the bands, 5 runs: 1 to 5 s each on 4 vCPUs (Intel Xeon), summing to 13 s.", "HSE06+SOC single point with band energies, 4 runs (11 atoms, 24 k-points, light settings): from 3.8 min (bands at 19 k-points) to 9.8 min (bands at 24 k-points) on 16 vCPUs, summing to 25 min.", "HSE06+SOC single point with band energies, 2 runs (11 atoms, 24 k-points, light settings): 54 s (bands at 11 k-points) and 51 min (bands at 244 k-points) on 16 vCPUs (Intel Xeon).", "BoltzTraP2, band interpolation and Boltzmann transport, 2 runs (11 atoms, 8 bands): 17 s (197 irreducible k-points) and 18 s (221 irreducible k-points) on 4 vCPUs (AMD EPYC).", "BoltzTraP2, band interpolation and search for valleys (11 atoms, 8 bands, 197 irreducible k-points): 4 s on 4 vCPUs (AMD EPYC).", "Together these used 21 vCPU-hours."]}}